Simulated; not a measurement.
{"formula": "C15H13NiS4", "space_group": "P-1", "property": "refractive index and optical absorption", "method": {"name": "r²SCAN+rVV10 by independent particles, moved to HSE06's gap, without excitons, local fields, phonons or spin–orbit coupling", "program": "dft", "known_error": "We have no test on magnets, and in our tests on 54 other crystals with direct gaps over 1.2 eV, it missed the refractive index measured below the gap by 3% on average."}, "notes": ["HSE06 can open a false gap in a magnetic chalcogenide, pnictide or intermetallic compound of V, Cr, Fe, Co or Ni that is really a metal, or make a real gap far too wide: in one of our tests three times the measured one.", "The onsets share the error of HSE06's gap. In our tests on 44 magnetic insulators of 3d metals, HSE06 missed the measured gap, mostly an edge of absorption, by 0.7 eV on average, and was usually too wide.", "Coordinates of k are in the reciprocal axes of the conventional cell.", "The remaining notes are on the crystal's structure and ground state.", "Without a U, the gap in r²SCAN+rVV10 of a compound with moments on an open d shell can be several times too narrow.", "r²SCAN+rVV10 can choose the wrong magnetic order, or give one to a crystal that really has none."], "caution": "Some of these results are doubtful; see the notes after them.", "values": {"refractive_index_at_long_wavelengths": 2.08, "electronic_permittivity": 4.32, "refractive_index_at_589_nm": 2.21, "refractive_index_at_589_nm_by_polarisation": {"at 14° from b": 1.73, "at 45° from a": 2.16, "at 35° from c": 2.64}, "birefringence_at_long_wavelengths": 0.627, "birefringence_at_589_nm": 0.904, "abbe_number": null, "onset_of_direct_absorption_at_1_per_μm_eV": 1.79, "onset_above_band_gap_eV": 0.03, "onset_of_direct_absorption_at_10_per_μm_eV": 1.81, "direct_absorption_at_589_nm_per_μm": 0.024, "efficiency_of_an_ideal_solar_cell_0.5_μm_thick_by_direct_absorption_percent": 12.1}, "structure": {"cell": {"a": 8.692, "b": 9.082, "c": 10.209, "alpha": 86.88, "beta": 83.14, "gamma": 62.2}, "sites": [["Ni", "2i", 0.227, 0.2361, 0.2118], ["C", "2i", 0.0491, 0.0996, 0.7283], ["C", "2i", 0.0581, 0.6934, 0.9669], ["C", "2i", 0.0896, 0.2585, 0.9459], ["C", "2i", 0.1293, 0.8305, 0.3165], ["C", "2i", 0.1483, 0.8026, 0.451], ["C", "2i", 0.2116, 0.2946, 0.4084], ["C", "2i", 0.2721, 0.8001, 0.0808], ["C", "2i", 0.2801, 0.7826, 0.2265], ["C", "2i", 0.2958, 0.3765, 0.3303], ["C", "2i", 0.3124, 0.7277, 0.4966], ["C", "2i", 0.3174, 0.1184, 0.3922], ["C", "2i", 0.4467, 0.2521, 0.2596], ["C", "2i", 0.444, 0.7094, 0.2736], ["C", "2i", 0.4611, 0.092, 0.299], ["C", "2i", 0.461, 0.6814, 0.4073], ["H", "2i", 0.0682, 0.0165, 0.8127], ["H", "2i", 0.0324, 0.8406, 0.5213], ["H", "2i", 0.089, 0.355, 0.4703], ["H", "2i", 0.1497, 0.0308, 0.6486], ["H", "2i", 0.158, 0.9107, 0.0518], ["H", "2i", 0.2468, 0.509, 0.3189], ["H", "2i", 0.2886, 0.0222, 0.4367], ["H", "2i", 0.3232, 0.7048, 0.6013], ["H", "2i", 0.3891, 0.8044, 0.033], ["H", "2i", 0.4103, 0.3765, 0.5587], ["H", "2i", 0.4401, 0.3268, 0.7963], ["H", "2i", 0.4383, 0.0272, 0.7389], ["H", "2i", 0.4649, 0.7247, 0.8121], ["S", "2i", 0.0393, 0.6957, 0.7998], ["S", "2i", 0.0963, 0.268, 0.7737], ["S", "2i", 0.2713, 0.6176, 0.009], ["S", "2i", 0.2887, 0.1925, 0.0068]], "relaxed_in": "r²SCAN+rVV10", "starting_structure": "a measured one from the Crystallography Open Database"}, "ground_state": {"method": "r²SCAN+rVV10", "program": "dft", "energy_above_hull_meV_per_atom": 204, "magnetic_order": "antiferromagnetic"}, "notes_on_the_results": {"notes": ["Every transition is moved up by 0.99 eV, which makes the least direct gap 1.79 eV, as in HSE06. The band gap in HSE06 is 1.76 eV, and without phonons nothing is absorbed between the two.", "The transition across r²SCAN+rVV10's least direct gap, at the zone-boundary point k = (0.5, 0.5, 0.5), is weak: its Kane energy 2|p|²/m is 0.05 eV, as a mean over polarisations. The first transition at that point whose mean Kane energy is 1 eV or more lies 2.84 eV higher. But absorption is strong just above that gap, so the transition across the least direct gap doesn't describe the edge.", "Up to 9 eV, the mean ε₂, smoothed by 0.1 eV, has 7 peaks, of which the lowest in energy and the most prominent are 2.4 at 2.6 eV, 3.3 at 3.4 eV, 3.3 at 4.6 eV and 3.7 at 5.7 eV.", "Light of 589 nm lies above the direct gap, so the index there is the real part of a complex one, which we haven't tested and which can change fast with the wavelength. The mean index rises by 1.1418 from 656 to 486 nm, for an Abbe number of 1.1, which doesn't count, since the crystal absorbs at or near those wavelengths.", "Sunlight (AM1.5G) offers 20.8 mA/cm² above the band gap of 1.76 eV, of which a film 500 nm thick on a mirror, with no reflection at its front, absorbs 9.2. With only the radiative loss of a perfect absorber with that gap, a film's efficiency would be 12.1%. That is as uncertain as the absorption near the edge.", "The shift exceeds the gap that it corrects, so the strength of the absorption near the edge is uncertain. Where that absorption is strong, the index is uncertain too, even at long wavelengths. In a magnet one shift for all transitions is crude, and those within an ion's own shell, which colour many such crystals, are missing.", "The remaining notes are on the crystal's structure and ground state.", "Its volume ends 5% smaller than in the measured structure from which it began. The calculation leaves out thermal and zero-point expansion."]}, "run_times": {"this_property": ["HSE06 single point with band energies (66 atoms, 12 k-points, bands at 6 k-points, spin-polarised): 2.4 min on 32 vCPUs (Intel Xeon).", "r²SCAN+rVV10 single point with independent-particle optics (66 atoms, 60 k-points, 291 bands, k·p interpolation between the k-points, spin-polarised): 9.3 min on 16 vCPUs (Intel Xeon).", "r²SCAN+rVV10 single point with independent-particle optics (66 atoms, 60 k-points, 1 k-point for the optics, 90 empty bands, spin-polarised): 4.8 min on 16 vCPUs (Intel Xeon).", "Together these used 5.1 vCPU-hours."]}}